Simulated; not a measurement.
{"formula": "Cu2SbF8", "space_group": "C2/m", "property": "Mössbauer parameters", "of": {"nucleus": "121Sb"}, "method": {"name": "r²SCAN", "program": "dft", "known_error": "In our tests its isomer shifts missed 16 measured ones by 0.5 mm/s on average, and its quadrupole couplings missed 83 measured ones of various elements, three of them Sb's, by 10% in the median."}, "notes": ["The parameters are for atoms at rest. Velocities are for the γ ray of 37.13 keV. They are calculated without the U, on the structure and in the magnetic order that r²SCAN+U gave. The coupling is eQVzz, for the ground level's tabulated quadrupole moment Q of −543 mb (Stone, IAEA, INDC(NDS)-0833, 2021).", "The hyperfine field rests on the calculated magnetic order, leaves out its orbital and dipolar parts, and isn't given as a value. At Sb in Pd₂MnSb it was 15% too large (Phys. Rev. C 13, OSTI 7362589).", "The isomer shift is against InSb, from the density at the nucleus by a straight line that is fitted to the measured shifts of 16 sites. In our tests that line put InSb itself at +0.47 mm/s, and not at zero. How well it ranks similar crystals hasn't been tested.", "Spin–orbit coupling is left out, which can move the gradients at and beside Sb. In our tests it moved some heavy elements' by next to nothing, and Bi's in Bi₂Se₃ by over half.", "The gradients are those of the magnetic state, whose order, uneven filling of the orbitals or slight distortion can give a site a gradient or an asymmetry that the structure's symmetry forbids.", "The remaining notes are on the crystal's structure and ground state.", "r²SCAN+U can choose the wrong magnetic order, or give one to a crystal that really has none."], "caution": "The crystal's structure or ground state is in some doubt; see the notes after the results.", "values": {"sites": {"Sb": {"isomer_shift_mm_per_s": 9.23, "quadrupole_coupling_mm_per_s": -3.92, "Vzz_1e21_V_per_m2": 8.94, "asymmetry": 0.3, "Vzz_axis": "at 80° to its shortest bond (to F)", "contact_hyperfine_field_T": null}}}, "structure": {"cell": {"a": 9.246, "b": 7.424, "c": 4.219, "beta": 90.34}, "sites": [["Cu", "4i", 0.3874, 0, 0.7466], ["Sb", "2a", 0, 0, 0], ["F", "4i", 0.1704, 0, 0.7426], ["F", "4i", 0.3998, 0, 0.2491], ["F", "8j", 0.089, 0.1833, 0.2428]], "relaxed_in": "r²SCAN+U (U = 3 eV on Cu)", "starting_structure": "a calculated one from the Alexandria database"}, "ground_state": {"method": "r²SCAN+U", "program": "dft", "energy_above_hull_meV_per_atom": 97, "magnetic_order": "ferromagnetic", "kind_of_order_is_decided_in_this_method": false}, "notes_on_the_results": {"notes": ["At Sb the calculation gives a contact hyperfine field of −13.6 T, counted as positive along the crystal's net spin moment.", "By Löwdin's projections, Sb's valence shell holds 0.90 s and 1.45 p electrons, of which the p orbital along the axis of Vzz holds 0.48 electrons, and the two across it 0.49 each on average. These counts move charge from anions to cations, so they compare only between sites with like neighbours, and to about 0.03 electron. In our tests an imbalance of under 0.2 electron followed the gradient poorly. In a few test crystals an s electron was worth about −19 mm/s of shift, and a p electron +1.", "The remaining notes are on the crystal's structure and ground state.", "The magnetic order is undecided, since the lowest states are too close to rank with confidence.", "The electrons with a U may settle in several states, and this is the lowest that a search found in this cell.", "The ground state's Fermi level lies about 0.5 eV above a gap of about 1.3 eV, with 1 electron between them for every 11 atoms.", "The crystal comes out as a metal with its U, which suits insulators: a U favours moments, and an order of charges or orbitals that would open a gap can be missed."]}, "run_times": {"this_property": ["r²SCAN single point (11 atoms, 72 k-points, spin-polarised): 21 s on 4 vCPUs (AMD EPYC).", "r²SCAN single point, 2 runs (11 atoms, 588 k-points, spin-polarised): 42 to 52 s each on 16 vCPUs (AMD EPYC).", "r²SCAN single point with electric field gradients, 2 runs (11 atoms, spin-polarised): 35 s (588 k-points) and 71 s (1,296 k-points) on 16 vCPUs (AMD EPYC).", "Together these used 55 vCPU-minutes."]}}